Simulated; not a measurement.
{"step": "CHCCHCC* → CCCHCC* + H*", "covered_by": "I*, 3 in the cell, or 3.3 a nm²", "face": "CoAl(110)", "about": "Part of a network of reactions for the thermal atomic layer deposition of CoAl on itself. The slab was cut from the crystal at rev-vdW-DF2's lattice (a = 2.839 Å), and is 6.2 Å thick, with its lowest 50% of atoms held and Al and Co outermost. It's the face that NiAl and RhAl have lowest in rev-vdW-DF2, and its surface energy is 5% above that of CoAl's own lowest, (210), at the middle of the film's range of chemical potentials. In rev-vdW-DF2's tests of this slab with Cl, CO and an adatom, a finer k-mesh than the energies' moved an energy of adsorption by up to 0.02 eV (0.8%), a wider cell (where the site was the same) by 0.006 eV (0.3%), and more held layers by 0.04 eV (1.9%), where the percentages are of those energies' mean size. The clean slab has no moment in rev-vdW-DF2, but r²SCAN+rVV10 has a magnetic state that is 41 meV an atom lower, which isn't used.", "method": "Plane-wave PAW DFT in our DFT code. rev-vdW-DF2 made the structures and vibrations, from starts that learned potentials proposed, and r²SCAN+rVV10, optB88-vdW and RPBE are single points on those structures. optB88-vdW is close kin to rev-vdW-DF2, so their agreement shows little. RPBE has no dispersion, so it binds large fragments too weakly, to the slab and to each other. A star marks what is adsorbed. Energies are electronic, with no zero-point energy unless they say so. PET-MAD ran with D3 dispersion. The slab is Al32Co32, with its lowest 32 atoms held, in a cell of 0.91 nm² by 22.5 Å, with a dipole correction. Its k-mesh is 2×2 shifted for structures and 3×3 shifted for energies, which are extrapolated from a Gaussian smearing of 0.2 eV. Each energy had a search for lower electronic states. rev-vdW-DF2's also tested for a magnet, and the other methods have spin only where it found one. In a bond or a structure the slab's atoms are marked (s) and the layer's (l), and z is from the slab's highest atom under the layer alone. Atoms count as bonded within 1.22 times the sum of their covalent radii plus 0.1 Å, and hollows of different stacking aren't told apart. Wavenumbers are with the slab held still, so by the reduced mass the stretch of a bond to one of its atoms is too low, by up to about half where that atom is much the lighter. The layer is held still too, so the stretch of a heavy atom's bond to one of its light atoms can be several times too low. The layer's copies are spectators, and whatever the equation names is added to them. Every structure has that same count, which stay whole on the slab but are arranged anew, and its energy is taken against the layer alone, as its own search arranged it, which needn't be the lowest way. What is added can squeeze the spectators into the rest of a small cell, which can cost more than on a wide face at this coverage. Only a metal atom that is added, bare or in a complex, may bond to spectators, and not if one of its ligands is their like. Any other bond to one counts as another species, and so as another step. Whether such a layer would form, or last at a process's temperature, isn't tested here. Each reactant and product is at its lowest found, in a cell of its own with the whole layer.", "the_layer_alone_in_rev-vdW-DF2": {"copies_by_their_bonds": {"I to 2 Al and 2 Co": 3}}, "search": "The learned potential PET-MAD began 18 scans and 40 guesses with the bonds half made, tried tops in 64 further arrangements of the spectators, and refined the lowest. DFT tried 3 of its lowest paths, and a lower one may exist. Moves between sites, of the spectators too, are taken to be faster than the step.", "known_errors": ["Against 15 barriers of small molecules on Ru, Rh, Ir and NiAl, derived from measurements (three are those of functionals that match molecular beams, one of them RPBE), the mean absolute error was 0.41 eV (46% of the mean size) in rev-vdW-DF2, 0.50 (55%) in r²SCAN+rVV10, 0.35 (39%) in optB88-vdW and 0.16 (18%) in RPBE. On average rev-vdW-DF2 put the 7 from the gas 0.56 eV (77%) too low, the 5 splittings on the surface 0.29 eV (31%) too low and the 3 recombinations 0.28 eV (22%) too high. In rev-vdW-DF2, 29 differences between them of over 0.2 eV (0.87 on average) were 58% off, and 86% had the right sign. So rev-vdW-DF2 missed our pass mark (0.2 eV and 25%, with differences under 50% off and 85% right in sign). RPBE met it. Trends between faces are barely tested. No measured case had a halogen, a precursor or a large ligand, or was on Mo or a silicide.", "That check is of clean faces. Among spectators only two values were checked, water's binding among O on Ru and CO's barrier to burning among O on Rh (with 0.44 of a layer, against the measured 0.5), and the mean absolute error was 0.18 eV (20% of the mean size) in rev-vdW-DF2, 0.33 (37%) in r²SCAN+rVV10, 0.18 (21%) in optB88-vdW and 0.27 (30%) in RPBE. These are too few for a pass.", "A lower arrangement may exist. A fragment that is no step's reactant has seldom had such a start.", "Of 161 random states and tops on covered faces, a search twice as long from another seed found one lower by over 0.1 eV for 29 (18%), by 1.12 eV at most, and only a higher one for 25. It found one for 1 of the 2 that had none.", "In 14 random cases with no spin in the narrower cells, VASP's r²SCAN+rVV10 gave the saddles' heights over their two ends within 0.008 eV of this program's on average (1.0% of their mean size), and 0.04 eV at worst."], "outcome": "The top is a saddle that was converged on DFT's forces, with a negative curvature along its mode. DFT relaxations from its two sides gave the structures before and after it. Those could stop at 0.05 eV/Å, so either may be a shelf and no true minimum.", "top_above_the_reactants_eV": {"covered": {"rev-vdW-DF2": 1.23, "r²SCAN+rVV10": 1.31, "optB88-vdW": 1.23, "RPBE": 1.25, "range": "0.08 eV, 6% of their mean size (0.08 eV without RPBE)"}, "clean": {"rev-vdW-DF2": 1.04, "r²SCAN+rVV10": 1.13, "optB88-vdW": 1.06, "RPBE": 1.09}}, "top_above_the_products_eV": {"covered": {"rev-vdW-DF2": 1.05, "r²SCAN+rVV10": 1.15, "optB88-vdW": 1.05, "RPBE": 1.01, "range": "0.14 eV, 13% of their mean size (0.10 eV without RPBE)"}, "clean": {"rev-vdW-DF2": 0.81, "r²SCAN+rVV10": 0.93, "optB88-vdW": 0.78, "RPBE": 0.81}}, "reaction_energy_eV": {"covered": {"rev-vdW-DF2": 0.17, "r²SCAN+rVV10": 0.16, "optB88-vdW": 0.18, "RPBE": 0.23, "range": "0.07 eV, 38% of their mean size (0.02 eV without RPBE)", "signs": "agree"}, "clean": {"rev-vdW-DF2": 0.23, "r²SCAN+rVV10": 0.2, "optB88-vdW": 0.27, "RPBE": 0.28}}, "rise_of_the_top_from_the_clean_face_eV": {"rev-vdW-DF2": 1.02, "r²SCAN+rVV10": 1.11, "optB88-vdW": 0.96, "RPBE": 1.18, "range": "0.22 eV, 21% of their mean size (0.15 eV without RPBE)", "signs": "agree"}, "rates": {"about": "By transition-state theory, at kT/h over the highest in free energy of the top and the two sides, with no tunnelling, diffusion or count of equivalent paths. Where two fragments meet, a constant is per site, and is to be multiplied by both coverages. The adsorbate's atoms vibrate harmonically on a rigid slab, with imaginary modes and those under 50 cm⁻¹ raised to that, which understates the entropy of what is loosely bound. They leave out the layer's own vibrations and the entropy of its arrangements.", "°C": [200, 300, 400], "forward": {"rev-vdW-DF2_zero_point_change_to_the_top_eV": -0.14, "rev-vdW-DF2_prefactor_over_the_top_at_300_°C_per_s": "1.7e+13", "log10_rate_constant_per_s": {"rev-vdW-DF2": [1.6, 3.7, 5.2], "r²SCAN+rVV10": [0.6, 2.9, 4.5], "optB88-vdW": [1.5, 3.6, 5.1], "RPBE": [1.4, 3.5, 5.0], "range": [1.0, 0.8, 0.7], "range_without_RPBE": [1.0, 0.8, 0.7]}}, "backward": {"rev-vdW-DF2_zero_point_change_to_the_top_eV": -0.01, "rev-vdW-DF2_prefactor_over_the_top_at_300_°C_per_s": "1.0e+13", "log10_rate_constant_per_s": {"rev-vdW-DF2": [1.8, 3.8, 5.2], "r²SCAN+rVV10": [0.7, 2.9, 4.5], "optB88-vdW": [1.8, 3.8, 5.2], "RPBE": [2.2, 4.1, 5.5], "range": [1.5, 1.2, 1.0], "range_without_RPBE": [1.1, 0.9, 0.7]}}}, "in_rev-vdW-DF2": {"apart": {"CHCCHCC*": "C to 1 Al and 2 Co (×2); C to 1 Al and 1 Co (×2); C to 1 Al", "CCCHCC*": "C to 1 Al and 2 Co (×2); C to 1 Al and 1 Co (×2)", "H*": "H to 2 Co"}, "along_the_path": {"before": {"eV_against_the_top_on_the_structures_mesh": -0.07, "parting_C6–H7_Å": 1.23, "bonded": "C to 2 Al and 2 Co; C to 1 Co; C to 1 Al; C to 1 Al and 2 Co; H to 1 Co"}, "top": {"eV_against_the_top_on_the_structures_mesh": 0.0, "parting_C6–H7_Å": 1.52, "bonded": "C to 2 Al and 2 Co; C to 1 Al and 1 Co; C to 1 Al; C to 1 Al and 2 Co; H to 1 Co"}, "after": {"eV_against_the_top_on_the_structures_mesh": -0.26, "parting_C6–H7_Å": 2.28, "bonded": "C to 2 Al and 2 Co; C to 1 Co; C to 1 Al; C to 1 Al and 2 Co; H to 1 Al and 1 Co"}}, "at_the_top": {"bonds_to_the_slab_Å": {"C1–Co(s)": [1.82, 2.02], "C1–Al(s)": [2.32, 2.52], "C2–Co(s)": [1.98], "C2–Al(s)": [2.54], "C5–Al(s)": [2.35], "C6–Co(s)": [1.87, 2.09], "C6–Al(s)": [2.05], "H7–Co(s)": [1.52]}, "own_bonds_Å": {"C1–C2": 1.34, "C2–C3": 1.41, "C3–H4": 1.09, "C3–C5": 1.37, "C5–C6": 1.31}, "bader_charge_e": -1.81, "bader_charges_e": {"C1": -0.69, "C2": -0.34, "C3": 0.1, "H4": 0.07, "C5": -0.32, "C6": -0.61, "H7": -0.02}, "work_function_eV": {"the_layer_alone": 4.6, "with_it": 4.52}, "wavenumbers_cm-1": "673i 175 209 283 299 310 360 375 414 452 488 535 621 738 975 1084 1284 1528 1730 1885 3031", "to_the_nearest_spectators_Å": ["H7–I(l) 3.15", "C5–I(l) 3.39", "C5–I(l) 3.68"], "structure_Å": "C1 0.00 0.00 1.24; C2 -0.26 -1.23 1.70; C3 0.11 -2.25 2.61; H4 0.41 -1.99 3.63; C5 0.34 -3.49 2.09; C6 0.85 -4.34 1.23; H7 0.90 -5.85 1.44; Al(s) 1.51 -1.13 -0.12; Al(s) -1.84 1.24 0.03; Co(s) -1.00 -1.09 -0.13; Co(s) 0.58 1.12 -0.08; Al(s) -0.30 -3.37 -0.17; Co(s) 2.29 -3.50 -0.02; Co(s) 0.75 -5.69 -0.07; I(l) -0.41 -8.55 2.37; I(l) 3.51 -2.28 2.12; I(l) -3.12 -4.72 2.07"}}, "run_times": ["a search for a fragment's layers with the learned potential PET-MAD (74 atoms): 1,195 s on 16 vCPUs (AMD EPYC).", "anneals by molecular dynamics, and relaxations with a learned potential, and not DFT (67 atoms): 94 s on one shared H100.", "relaxations with a learned potential, and not DFT (67 atoms): 1 s on one shared H100.", "rev-vdW-DF2 relaxation of a slab in our DFT code, 4 runs (67 atoms): 42 to 61 s each on 16 vCPUs (AMD EPYC).", "rev-vdW-DF2 single point on a slab in our DFT code, with a search for lower electronic states, 3 runs (67 to 74 atoms): 28 to 1,066 s each on 16 vCPUs (AMD EPYC, Intel Xeon).", "a search for a fragment's poses with the learned potential PET-MAD (71 atoms): 473 s on 16 vCPUs (AMD EPYC).", "a search for a step's saddles with the learned potential PET-MAD, 2 runs (71 to 74 atoms): 635 to 723 s each on 16 vCPUs (AMD EPYC, Intel Xeon).", "a search for a fragment's poses among spectators with the learned potential PET-MAD (74 atoms): 382 s on 16 vCPUs (Intel Xeon).", "rev-vdW-DF2 search for a saddle and its ends in our DFT code, with the learned potential PET-MAD choosing the steps (74 atoms): 440 s on 16 vCPUs (AMD EPYC).", "r²SCAN+rVV10 single point on a slab in our DFT code, with a search for lower electronic states, 2 runs (67 to 74 atoms): 112 to 130 s each on 16 vCPUs (AMD EPYC).", "optB88-vdW single point on a slab in our DFT code, with a search for lower electronic states, 2 runs (67 to 74 atoms): 41 to 45 s each on 16 vCPUs (AMD EPYC, Intel Xeon).", "RPBE single point on a slab in our DFT code, with a search for lower electronic states, 2 runs (67 to 74 atoms): 20 to 31 s each on 16 vCPUs (AMD EPYC).", "rev-vdW-DF2 force constants of an adsorbate by finite differences in our DFT code, 2 runs (74 atoms): 235 to 292 s each on 16 vCPUs (AMD EPYC, Intel Xeon)."]}